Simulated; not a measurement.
{"formula": "LaYCo8B2", "space_group": "P6/mmm", "property": "Bader charges", "method": {"name": "r²SCAN, with Bader's analysis of the density", "program": "our DFT code", "known_error": "In our tests on over 100 crystals, our DFT code's and VASP's mean charges of an element differed by 0.01 e in the median, and by about 0.3 e at most, in perchlorates, where our DFT code's match a calculation with all the electrons."}, "notes": ["Sites are numbered by element in the order of the structure's list, and are given only where an element's atoms differ by 0.05 e or more.", "A Bader charge is not an oxidation state: in a salt it's usually smaller, and in an alloy it also counts how the atoms share the space.", "Our own script averages the atoms' charges, and gives any maximum of the density on a bond between two like atoms of a non-metal or metalloid to those atoms.", "Electrons between the atoms, as in an electride, count as an atom's unless the density has a maximum there.", "The remaining notes are on the crystal's structure and ground state.", "r²SCAN puts the magnetic metals Cr, Fe and Co too low in energy beside many of their compounds, so one that has been made can seem unstable, most of all where that element is among its competing phases.", "r²SCAN can give a metal moments that are too large, or that the real one lacks, and can choose the wrong order."], "structure": {"cell": {"a": 5.065, "c": 6.793}, "sites": [["La", "1a", 0, 0, 0], ["Y", "1b", 0, 0, 0.5], ["Co", "2c", "1/3", "2/3", 0], ["Co", "6i", 0.5, 0, 0.2903], ["B", "2d", "1/3", "2/3", 0.5]], "relaxed_in": "r²SCAN", "starting_structure": "a calculated one from the Materials Project"}, "values": {"mean_charges_e": {"La": 1.34, "Y": 1.67, "Co": -0.25, "B": -0.52}, "charges_of_unlike_sites_e": {"Co1": -0.19, "Co2": -0.26}, "mean_basin_volumes_Å3": {"La": 19.2, "Y": 13.5, "Co": 12.7, "B": 8.4}}, "ground_state": {"method": "r²SCAN", "program": "our DFT code", "energy_above_hull_meV_per_atom": 83, "magnetic_order": "ferromagnetic"}, "run_times": {"this_property": ["Our DFT code, r²SCAN single point with Bader charges (12 atoms, 800 k-points, spin-polarised): 40 s on 16 vCPUs (AMD EPYC)."]}}